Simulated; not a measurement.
{"formula": "SrCaNi3", "space_group": "P3m1", "property": "Bader charges", "method": {"name": "r²SCAN+rVV10, with Bader's analysis of the density", "program": "our DFT code", "known_error": "In our tests on over 100 crystals, our DFT code's and VASP's mean charges of an element differed by 0.01 e in the median, and by about 0.3 e at most, in perchlorates, where our DFT code's match a calculation with all the electrons."}, "notes": ["Sites are numbered by element in the order of the structure's list, and are given only where an element's atoms differ by 0.05 e or more.", "A Bader charge is not an oxidation state: in a salt it's usually smaller, and in an alloy it also counts how the atoms share the space.", "Our own script averages the atoms' charges, and gives any maximum of the density on a bond between two like atoms of a non-metal or metalloid to those atoms.", "Electrons between the atoms, as in an electride, count as an atom's unless the density has a maximum there."], "caution": "The crystal's structure or ground state is in some doubt; see the notes after the results.", "structure": {"cell": {"a": 4.02, "c": 8.318}, "sites": [["Sr", "1a", 0, 0, 0], ["Ca", "1b", "1/3", "2/3", 0.4392], ["Ni", "1a", 0, 0, 0.6663], ["Ni", "1b", "1/3", "2/3", 0.7533], ["Ni", "1c", "2/3", "1/3", 0.7067]], "relaxed_in": "r²SCAN+rVV10", "starting_structure": "a calculated one from the Open Quantum Materials Database"}, "values": {"mean_charges_e": {"Sr": 1.0, "Ca": 0.75, "Ni": -0.58}, "charges_of_unlike_sites_e": {"Ni1": -0.66, "Ni2": -0.6, "Ni3": -0.49}, "mean_basin_volumes_Å3": {"Sr": 29.3, "Ca": 32.0, "Ni": 18.4}}, "ground_state": {"method": "r²SCAN+rVV10", "program": "our DFT code", "energy_above_hull_meV_per_atom": 43, "magnetic_order": "ferromagnetic", "kind_of_order_is_decided_in_this_method": false}, "notes_on_the_results": {"notes": ["The remaining notes are on the crystal's structure and ground state.", "The magnetic order is undecided, since the lowest states are too close to rank with confidence. DFT often gives a metal weak moments that the real one lacks, so this one's may not be real."]}, "run_times": {"this_property": ["Our DFT code, r²SCAN+rVV10 single point with Bader charges (5 atoms, 882 k-points, spin-polarised): 52 s on 16 vCPUs (AMD EPYC)."]}}